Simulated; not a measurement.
{"property": "adsorption energy", "adsorbate": "SnI4", "adsorbate_name": "tin tetraiodide", "adsorbate_formula": "I4Sn", "surface": "α-cristobalite SiO₂(101) with 4.9 single silanols per nm²", "series": ["Adsorption of compounds of Sn on α-cristobalite SiO₂(101) with 4.9 single silanols per nm², changing the ligands", "Adsorption of the compounds MI4 on α-cristobalite SiO₂(101) with 4.9 single silanols per nm², changing the central atom M", "Adsorption of SnI4 on the metals, nitrides and oxides that meet in selective deposition, changing the surface"], "definition": "The energy of the slab with one adsorbate, less those of the relaxed clean slab and the free adsorbate, so that a negative one means binding. It has no zero-point, thermal or spin–orbit term.", "method": "Plane-wave PAW DFT, with a dipole correction and Gaussian smearing of 0.01 eV, extrapolated to none. r²SCAN+rVV10 relaxed the slabs at a cutoff of 570 eV with the Γ point. rev-vdW-DF2, RPBE-D3, HSE06-D3 and ωB97M-V are self-consistent single points on those structures, at 510 eV (570 for ωB97M-V). D3 is the dftd3 library's, with zero damping for RPBE and Becke–Johnson damping for HSE06. The free adsorbate is in a box, at Γ. The DFT code's cutoffs are the middle of a smooth edge, and its single points have its search for lower electronic states. The slab's runs have no spin, and that with the adsorbate was tested for a magnetic state.", "slab": "The slab was cut from the bulk crystal, with two sheets of tetrahedra. Its lowest layers are held at the bulk's places, and their cut bonds are capped with H. Its top was annealed with the learned potential PET-MAD-S 1.6, and r²SCAN+rVV10 then chose among several forms. Its cell has 64 O, 32 Si and 16 H, and one adsorbate on one side, which is 0.61 per nm².", "search": "The learned potential PET-MAD with D3 and another learned potential proposed poses from 208 starts and 48 further moves. DFT took a few steps in 10 trials, and went on to relax 4. The search was for the whole molecule, and didn't look for its reactions, whose products may lie much lower. Starts were put in contact, so a barrier may lie between the gas and a structure here.", "known_errors": "Against 14 measured energies of small molecules on hydroxylated silica, r²SCAN+rVV10 failed our check. It missed them by 0.51 eV on average (95% of their mean), mostly binding too strongly, and changes between like cases by 0.30 eV (326%). The other methods' errors in the energies were 83% in rev-vdW-DF2, 78% in RPBE-D3, 101% in HSE06-D3 and 93% in ωB97M-V. All but one of those cases set a powder against the best site of a small patch of glass, which has deep hollows and strained Si. They leave out additions across a Si–O bond, by a rule made after the first results. On quartz, the one crystal, r²SCAN+rVV10's error was 5%. None of those adsorbates had I or Sn. In 76 adsorptions of molecules on silicon and, less often, its oxide and nitride, mostly weak ones, the mean differences from our values corrected to CCSD(T) were 8% (0.05 eV) for r²SCAN+rVV10, 10% for rev-vdW-DF2, 12% for ωB97M-V, 15% for RPBE-D3 and 17% for HSE06-D3. In 70 random cases, two searches that were at least as thorough as this one differed by over 0.05 eV in five (by up to 1.2 eV, or about 50%), and in a sixth only one of them found a minimum with the molecule whole. So a lower structure is missed in a few per cent or more. In 25 cases, 1.3 to 2 times the area moved the energy by 0.02 eV on average (1%), and 0.19 at most. In 27 cases on nine crystalline faces, a slab half as thick again moved it by 0.01 eV on average (1%) and 0.08 at most, but on rutile TiO₂(110) the thickness moved it by up to 0.3 eV (12%).", "adsorption_energy_eV": {"r²SCAN+rVV10": -0.7, "rev-vdW-DF2": -0.59, "RPBE-D3": -0.63, "HSE06-D3": -0.95, "ωB97M-V": -0.76}, "agreement": "The 5 functionals agree on the sign. They span 0.36 eV, or 51% of r²SCAN+rVV10's value.", "log10_of_the_desorption_rate_per_s": {"about": "Only an estimate, which takes the binding energy for the barrier. Its prefactor of 1e16 per second is assumed, and could be off by two or three powers of ten. Each 0.1 eV of error in the energy is about another, and r²SCAN+rVV10 mostly binds too strongly, so the true rate is probably higher, and may lie outside the range. A reaction may come first.", "150 °C": {"r²SCAN+rVV10": 8, "range_over_the_functionals": [5, 9]}, "300 °C": {"r²SCAN+rVV10": 10, "range_over_the_functionals": [8, 11]}}, "in_r²SCAN+rVV10": {"geometry": {"about": "A bond here is a distance within 0.4 Å of the sum of two covalent radii, or 0.3 Å with H.", "binding": "No atom of it is within bonding distance of the surface. It accepts 1 hydrogen bond.", "hydrogen_bonds_ang": [{"surface O–H···I": 2.71}], "height_of_its_lowest_I_over_the_outermost_O_ang": 1.36, "its_most_changed_bonds_free_and_adsorbed_ang": {"I–Sn": [[2.676, 2.704], [2.676, 2.695], [2.676, 2.667], [2.676, 2.674]]}, "largest_move_in_the_slab_but_for_H_ang": {"O": 0.39}, "shortest_distance_to_its_periodic_images_ang": 8.9}, "parts_of_the_energy_eV": {"straining_the_slab": 0.13, "straining_the_adsorbate": 0.03, "joining_the_two_in_those_shapes": -0.86}, "rVV10's_term_within_the_whole_eV": -0.44, "bader_charges_e": {"net_on_the_adsorbate's_atoms": 0.09, "at_its_closest_bonds_before_and_after": {"surface H (which had bonds to 1 O)": [0.62, 0.61], "adsorbate I (which had bonds to 1 Sn)": [-0.33, -0.33]}}, "dipole_of_the_free_adsorbate_debye": 0.01, "shift_of_the_vacuum_level_on_adsorption_eV": -0.22, "vibrations": {"about": "Harmonic and unscaled. The slab is fixed. Modes against the surface are rough, and those under 100 cm⁻¹ aren't listed.", "free_per_cm": [218, 217, 217, 150], "adsorbed_per_cm": [223, 216, 204, 148], "change_of_zero_point_energy_on_adsorption_eV": 0.01}, "other_relaxed_structures": [{"binding": "No atom of it is within bonding distance of the surface, and it has no ordinary hydrogen bond.", "energy_from_the_same_zero_eV": -0.66}], "structure": {"about": "In Å, from the slab's nearest atom, with z along the outward normal.", "cell_ang": [[12.857, 0.0, 0.0], [-2.052, 12.692, 0.0], [0.0, 0.0, 29.0]], "adsorbate": ["Sn -0.33 -3.16 2.22", "I -0.81 -3.81 4.77", "I 1.33 -1.03 2.13", "I 1.06 -5.18 1.11", "I -2.60 -2.46 1.01"], "nearest_atoms_of_the_slab": ["H 0.00 0.00 0.00", "H 2.95 -3.11 0.01", "H 3.38 -0.32 -0.29", "O -5.80 -2.51 -0.30", "O 3.22 0.63 -0.32", "O -0.80 -4.07 -1.74", "O -2.39 -5.81 -0.40", "O -0.37 0.48 -0.76", "O -3.38 -4.18 -2.17", "O -4.48 -0.80 -1.72", "H -2.14 -6.74 -0.34", "H -6.12 -3.41 -0.24", "O 3.32 -2.67 -0.76", "Si -2.08 -5.06 -1.81"]}}, "orbital_levels_from_the_vacuum_eV": {"about": "A thin slab's edges differ from a thick crystal's, and may be those of either face. An empty level within 1.2 eV of the vacuum is left out.", "r²SCAN+rVV10": {"clean_slab_over_the_whole_zone": {"highest_filled": -8.31, "lowest_empty": -1.59}, "free_adsorbate": {"highest_filled": -7.09, "lowest_empty": -4.25}, "with_the_adsorbate_on_the_mesh": {"highest_filled": -7.15, "lowest_empty": -4.37, "shares_of_those_on_the_adsorbate": [0.96, 0.95]}}, "HSE06": {"clean_slab_over_the_whole_zone": {"highest_filled": -9.17, "lowest_empty": -1.4}, "free_adsorbate": {"highest_filled": -7.55, "lowest_empty": -4.05}, "with_the_adsorbate_on_the_mesh": {"highest_filled": -7.6, "lowest_empty": -4.14, "shares_of_those_on_the_adsorbate": [0.96, 0.95]}}}, "runs_below": "They are those on the slab with its adsorbate, and any that ran out of memory. The references' had like inputs, and are left out with their warnings. The first steps were stopped after six on purpose, which the DFT code can call a failure.", "run_times": ["relaxations with a learned potential, and not DFT (117 atoms): 13 s on one shared H100.", "search for poses with the learned potential PET-MAD-S 1.6.0 and D3 (117 atoms): 1,409 s on 16 vCPUs (AMD EPYC).", "r²SCAN+rVV10 first steps from several poses in the DFT code, 3 runs (117 atoms): 231 to 432 s each on 8 vCPUs (AMD EPYC).", "r²SCAN+rVV10 relaxation, 4 runs (117 atoms): 54 to 222 s each on 8 vCPUs (AMD EPYC).", "r²SCAN+rVV10 forces at displaced structures, for vibrations, in the DFT code (117 atoms): 1,002 s on 8 vCPUs (AMD EPYC).", "r²SCAN+rVV10 single point (117 atoms): 225 s on 8 vCPUs (AMD EPYC).", "run in the DFT code that needed more memory: 181 s on 8 vCPUs (AMD EPYC).", "r²SCAN+rVV10 single point (117 atoms): 88 s on 16 vCPUs (AMD EPYC).", "rev-vdW-DF2 and RPBE single points (117 atoms): 60 s on 8 vCPUs (AMD EPYC).", "HSE06 single point (117 atoms): 21 s on one H200.", "ωB97M-V single point (117 atoms): 21 s on one H200."]}